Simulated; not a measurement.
{"material": "amorphous Hf₂La₂O₇ on Si", "family": "amorphous insulators on silicon, germanium and other cubic channels", "design": {"channel": "Si", "host": "Hf", "guest": "La", "share": 0.5, "nitrogen": 0}, "what": "one periodic stack of amorphous Hf₂La₂O₇ and Si(001), with two interfaces", "formula": "Hf20La20O86Si88", "method": "A stack is periodic, with two abrupt interfaces on Si(001), and has no native oxide, interlayer, hydrogen or fixed charge. The insulator has just enough extra anions to take the electrons of the faces' cut bonds. The insulator was melted and quenched between the faces by the learned potential PET-MAD, with every mass set to 25 u, under restraints that keep the channel whole, its back bonds free of anions, the anions apart and the film unpolarised. Then r²SCAN relaxed it for up to about eight steps at one k-point, with the channel's inner planes held, and lined up the two sides by the potentials at their atoms. The insulator's edges are medians over 6 cells of the glass alone, which PET-MAD quenched and r²SCAN relaxed. They are from PBE0 with 1/ε∞ of exact exchange, in one snapshot of PET-MAD's zero-point and 300 K vibrations. The channel's edges are HSE06's at r²SCAN's lattice, with the valence edge raised as spin–orbit coupling raises r²SCAN's. The code is our DFT code, but for the channel's lattice and spin–orbit shift and the glass's ε∞, which are VASP's.", "check_against_measurements": {"summary": "This method failed its check, against internal photoemission from one group on 12 channels and photoemission from seven groups on silicon. Between channels, a change in the insulator's conduction edge over the channel's valence edge was 0.68 eV off (root mean square), where 0.5 was allowed and predicting no change gives 0.70. A change of insulator was 0.69 eV off for electrons, against 0.64, and 0.87 for holes, against 0.92. Without silica, both were about twice as far off as predicting no change. Against internal photoemission, the conduction edges of insulators other than silica lay 0.5 eV too low on silicon, on average, and 0.5 eV too high on germanium. Barriers for holes were 0.7 eV too high on average, and Al₂O₃'s and HfO₂'s on silicon 0.9 to 2.3 eV too high. Nine of the alloy channels weren't compared, SiGe among them. The channel's gap, which the barrier for electrons subtracts, is unchecked, as are the density, the permittivity and the bonds.", "properties": {}}, "caveats": ["The potential feels no long-range field, and it sets where the ions near the interface end up, and so the interface's dipole. Melting eight pairs again in r²SCAN moved their mean barriers by up to 0.7 eV, and the standard errors leave that out.", "A stack has a gap if r²SCAN gives it over 0.3 eV at its one k-point. The others are averaged in, and the mean is unsound if they are the majority.", "By our own rule, a cell is partly crystallised if its cations' strongest Bragg peak is over half a perfect crystal's. Glassy ones have 0.15 to 0.4 of it, and some lie between.", "The hybrid's gaps of these glasses can miss those of real films by about 2 eV either way. Silica's is 9.9 eV against a measured 8.9 (Afanas'ev and Stesmans, 2000)."], "against_photoemission": "This very pair wasn't compared. In the check's Al₂Hf₂O₇ on Si, the insulator's conduction edge over the channel's valence edge is 0.76 eV below one group's measured value, and the barrier for holes is 1.77 eV above one group's measured value. In the check's AlLaO₃ on Si, the insulator's conduction edge over the channel's valence edge is within 0.1 eV of one group's measured value, and the barrier for holes is 0.36 eV above what follows from that group's gap of the insulator. In the check's HfO₂ on Si, the insulator's conduction edge over the channel's valence edge is 0.65 eV below the median of 3 series of measurements (whose values span 0.1 eV), and the barrier for holes is 1.12 eV above the median of 6 series of measurements (whose values span 0.6 eV). In the check's Hf₀.₇Si₀.₃O₂ on Si, the insulator's conduction edge over the channel's valence edge is 0.37 eV below the median of 2 series of measurements (whose values span 0.5 eV), and the barrier for holes is 1.20 eV above the median of 2 series of measurements (whose values span 0.6 eV). In the check's Hf₀.₉Si₀.₁O₂ on Si, the insulator's conduction edge over the channel's valence edge is 0.25 eV below one group's measured value, and the barrier for holes is 0.63 eV above one group's measured value. In the check's LaLuO₃ on Si, the insulator's conduction edge over the channel's valence edge is 0.12 eV below one group's measured value, and the barrier for holes is 0.21 eV above what follows from that group's gap of the insulator. In the check's LaScO₃ on Si, the insulator's conduction edge over the channel's valence edge is 0.18 eV below one group's measured value, and the barrier for holes is within 0.1 eV of what follows from that group's gap of the insulator. This design may miss by another amount.", "this_stack": {"electron_barrier_ev": 1.673, "hole_barrier_ev": 2.98, "r2scan_gap_at_one_k_point_ev": 1.254}, "mean_of_all_stacks": {"electron_barrier_ev": 1.692, "hole_barrier_ev": 2.958, "percent_with_a_gap": 90.0}, "partly_crystallised": false, "strongest_bragg_peak_of_the_cations": 0.225, "mean_atom_of_the_channel_faces": {"bonds_to_insulator_anions": 2.0, "bonds_to_insulator_cations": 0.0, "bonds_along_the_face": 0.0, "share_with_under_four_bonds": 0.0}, "largest_force_left_ev_angstrom": 0.087, "quench_ps": 13.8, "structure_from_learned_potential": {"lattice_angstrom": [[10.88, 0.0, 0.0], [0.0, 10.88, 0.0], [0.0, 0.0, 31.014]], "sites_fractional": [["Si", 0.9916, 0.9864, 0.4323], ["Si", 0.2648, 0.2727, 0.4434], ["Si", 0.9837, 0.4783, 0.4404], ["Si", 0.2708, 0.7504, 0.4327], ["Si", 0.4767, 0.9741, 0.4442], ["Si", 0.7836, 0.259, 0.4397], ["Si", 0.4966, 0.4654, 0.4427], ["Si", 0.7815, 0.7736, 0.4415], ["Si", 0.1278, 0.376, 0.3961], ["Si", 0.3726, 0.1232, 0.4004], ["Si", 0.128, 0.8663, 0.3923], ["Si", 0.3909, 0.6117, 0.3951], ["Si", 0.6344, 0.3649, 0.3969], ["Si", 0.8792, 0.1244, 0.3914], ["Si", 0.6291, 0.8768, 0.3992], ["Si", 0.8759, 0.6231, 0.3972], ["Si", 0.0049, 0.2525, 0.3503], ["Si", 0.2517, 0.0017, 0.3519], ["Si", 0.9981, 0.7446, 0.3505], ["Si", 0.2521, 0.5001, 0.3514], ["Si", 0.4998, 0.2454, 0.3533], ["Si", 0.7468, 0.9998, 0.3512], ["Si", 0.5063, 0.7504, 0.3524], ["Si", 0.749, 0.4999, 0.3523], ["Si", 0.125, 0.125, 0.3069], ["Si", 0.375, 0.375, 0.3069], ["Si", 0.125, 0.625, 0.3069], ["Si", 0.375, 0.875, 0.3069], ["Si", 0.625, 0.125, 0.3069], ["Si", 0.875, 0.375, 0.3069], ["Si", 0.625, 0.625, 0.3069], ["Si", 0.875, 0.875, 0.3069], ["Si", 0.0, 0.0, 0.2631], ["Si", 0.25, 0.25, 0.2631], ["Si", 0.0, 0.5, 0.2631], ["Si", 0.25, 0.75, 0.2631], ["Si", 0.5, 0.0, 0.2631], ["Si", 0.75, 0.25, 0.2631], ["Si", 0.5, 0.5, 0.2631], ["Si", 0.75, 0.75, 0.2631], ["Si", 0.125, 0.375, 0.2192], ["Si", 0.375, 0.125, 0.2192], ["Si", 0.125, 0.875, 0.2192], ["Si", 0.375, 0.625, 0.2192], ["Si", 0.625, 0.375, 0.2192], ["Si", 0.875, 0.125, 0.2192], ["Si", 0.625, 0.875, 0.2192], ["Si", 0.875, 0.625, 0.2192], ["Si", 0.0, 0.25, 0.1754], ["Si", 0.25, 0.0, 0.1754], ["Si", 0.0, 0.75, 0.1754], ["Si", 0.25, 0.5, 0.1754], ["Si", 0.5, 0.25, 0.1754], ["Si", 0.75, 0.0, 0.1754], ["Si", 0.5, 0.75, 0.1754], ["Si", 0.75, 0.5, 0.1754], ["Si", 0.125, 0.125, 0.1315], ["Si", 0.375, 0.375, 0.1315], ["Si", 0.125, 0.625, 0.1315], ["Si", 0.375, 0.875, 0.1315], ["Si", 0.625, 0.125, 0.1315], ["Si", 0.875, 0.375, 0.1315], ["Si", 0.625, 0.625, 0.1315], ["Si", 0.875, 0.875, 0.1315], ["Si", 0.0004, 0.9985, 0.0872], ["Si", 0.252, 0.2492, 0.0872], ["Si", 0.9995, 0.5006, 0.087], ["Si", 0.2471, 0.7501, 0.0854], ["Si", 0.498, 0.0024, 0.0869], ["Si", 0.7493, 0.2499, 0.0861], ["Si", 0.4955, 0.504, 0.088], ["Si", 0.7498, 0.7505, 0.0881], ["Si", 0.127, 0.3762, 0.044], ["Si", 0.3767, 0.1262, 0.0409], ["Si", 0.1146, 0.868, 0.0403], ["Si", 0.3719, 0.6252, 0.0409], ["Si", 0.6174, 0.3777, 0.0447], ["Si", 0.8786, 0.1242, 0.0426], ["Si", 0.6234, 0.8757, 0.0448], ["Si", 0.8739, 0.6262, 0.0434], ["Si", 0.027, 0.2309, 0.0005], ["Si", 0.2298, 0.0112, 0.0011], ["Si", 0.9641, 0.7649, 0.993], ["Si", 0.2609, 0.4824, 0.9969], ["Si", 0.4769, 0.2822, 0.9975], ["Si", 0.7649, 0.9825, 0.0017], ["Si", 0.5207, 0.7338, 0.9997], ["Si", 0.7277, 0.5179, 0.0029], ["La", 0.0394, 0.3154, 0.5364], ["O", 0.7066, 0.0533, 0.9606], ["Hf", 0.3159, 0.832, 0.8169], ["O", 0.7724, 0.9435, 0.7545], ["Hf", 0.2048, 0.5028, 0.6227], ["O", 0.4081, 0.8745, 0.5948], ["O", 0.5672, 0.2475, 0.5639], ["Hf", 0.5048, 0.3483, 0.6562], ["O", 0.0331, 0.5761, 0.8381], ["O", 0.8776, 0.3981, 0.7999], ["O", 0.8881, 0.3638, 0.4548], ["O", 0.3154, 0.0372, 0.6629], ["La", 0.1204, 0.1256, 0.9042], ["La", 0.4741, 0.044, 0.9199], ["La", 0.1488, 0.6679, 0.7281], ["La", 0.1337, 0.0329, 0.7532], ["Hf", 0.9151, 0.1991, 0.8216], ["O", 0.5385, 0.2471, 0.952], ["Hf", 0.4542, 0.7872, 0.7268], ["O", 0.1052, 0.2349, 0.6955], ["O", 0.0435, 0.8671, 0.7049], ["O", 0.3558, 0.6846, 0.8552], ["O", 0.0817, 0.0601, 0.6264], ["O", 0.1183, 0.3394, 0.6139], ["O", 0.3186, 0.1751, 0.892], ["O", 0.5337, 0.6708, 0.5533], ["O", 0.9215, 0.7114, 0.7696], ["O", 0.5091, 0.4083, 0.826], ["O", 0.0559, 0.0705, 0.8273], ["O", 0.5532, 0.9507, 0.7058], ["O", 0.2022, 0.5377, 0.953], ["O", 0.5557, 0.4356, 0.7076], ["Hf", 0.8889, 0.0545, 0.6267], ["O", 0.8569, 0.178, 0.676], ["La", 0.6599, 0.362, 0.7686], ["O", 0.3305, 0.7559, 0.6783], ["O", 0.9228, 0.1288, 0.5607], ["O", 0.999, 0.7061, 0.9465], ["Hf", 0.8738, 0.8219, 0.7206], ["O", 0.4787, 0.7889, 0.9532], ["Hf", 0.1336, 0.6395, 0.5328], ["O", 0.0367, 0.5231, 0.4868], ["O", 0.9399, 0.9978, 0.9077], ["Hf", 0.4241, 0.0905, 0.7155], ["O", 0.7474, 0.642, 0.6122], ["O", 0.1481, 0.8315, 0.5452], ["O", 0.855, 0.6747, 0.6828], ["O", 0.5707, 0.1734, 0.6704], ["O", 0.5885, 0.1634, 0.8691], ["O", 0.5018, 0.9886, 0.4953], ["La", 0.3922, 0.2184, 0.8269], ["La", 0.3894, 0.3482, 0.5396], ["O", 0.8123, 0.5286, 0.8781], ["La", 0.7162, 0.5668, 0.5384], ["O", 0.5195, 0.7754, 0.794], ["O", 0.2379, 0.6906, 0.4802], ["O", 0.8272, 0.3675, 0.5511], ["Hf", 0.7423, 0.2098, 0.548], ["Hf", 0.9181, 0.7028, 0.6192], ["O", 0.8026, 0.7582, 0.8466], ["O", 0.6282, 0.4563, 0.6278], ["O", 0.35, 0.9396, 0.7499], ["O", 0.1288, 0.1205, 0.9881], ["Hf", 0.9374, 0.3024, 0.7215], ["Hf", 0.078, 0.4212, 0.8083], ["O", 0.191, 0.4695, 0.5512], ["O", 0.8167, 0.0432, 0.8337], ["O", 0.0462, 0.2436, 0.7733], ["Hf", 0.7068, 0.5538, 0.6755], ["O", 0.3474, 0.266, 0.6826], ["La", 0.9822, 0.4754, 0.9175], ["O", 0.7461, 0.7236, 0.4885], ["Hf", 0.2274, 0.3464, 0.7285], ["Hf", 0.8422, 0.5969, 0.8171], ["O", 0.7224, 0.0713, 0.5944], ["Hf", 0.7768, 0.0698, 0.8982], ["La", 0.647, 0.3721, 0.8966], ["O", 0.5746, 0.5924, 0.8827], ["O", 0.0028, 0.2822, 0.9524], ["La", 0.994, 0.8661, 0.8444], ["O", 0.8247, 0.2451, 0.88], ["O", 0.3814, 0.3689, 0.4536], ["O", 0.1466, 0.8465, 0.7885], ["O", 0.805, 0.4276, 0.709], ["O", 0.8005, 0.9482, 0.6724], ["O", 0.2486, 0.4907, 0.687], ["O", 0.0626, 0.4536, 0.7396], ["La", 0.4012, 0.8076, 0.5249], ["O", 0.8903, 0.8805, 0.452], ["O", 0.849, 0.8633, 0.9839], ["La", 0.7131, 0.7247, 0.9125], ["O", 0.549, 0.4867, 0.4908], ["O", 0.6715, 0.5683, 0.7929], ["O", 0.7803, 0.4619, 0.9583], ["O", 0.6297, 0.6299, 0.9866], ["O", 0.739, 0.1913, 0.4838], ["O", 0.9357, 0.8773, 0.6047], ["La", 0.9662, 0.9236, 0.5292], ["La", 0.2036, 0.861, 0.6269], ["O", 0.3861, 0.4441, 0.6142], ["O", 0.0432, 0.0468, 0.4761], ["O", 0.3318, 0.6854, 0.7645], ["O", 0.2653, 0.6595, 0.5864], ["O", 0.3702, 0.8605, 0.4463], ["O", 0.3655, 0.3787, 0.9855], ["O", 0.3284, 0.187, 0.5886], ["O", 0.0566, 0.3096, 0.859], ["O", 0.1969, 0.8611, 0.8722], ["O", 0.5826, 0.6833, 0.692], ["Hf", 0.5029, 0.5987, 0.8258], ["O", 0.2996, 0.1768, 0.7565], ["La", 0.6242, 0.9566, 0.8138], ["La", 0.505, 0.0609, 0.6047], ["La", 0.4735, 0.6645, 0.6216], ["O", 0.2174, 0.2553, 0.4927], ["O", 0.5666, 0.1453, 0.7584], ["O", 0.8149, 0.1947, 0.7576], ["La", 0.269, 0.74, 0.9244], ["Hf", 0.7139, 0.0741, 0.7124], ["O", 0.6522, 0.9247, 0.8896], ["Hf", 0.2084, 0.1867, 0.6384], ["O", 0.2729, 0.9602, 0.9542], ["O", 0.9613, 0.6517, 0.558], ["O", 0.2556, 0.4005, 0.7909], ["O", 0.4124, 0.9799, 0.8387], ["O", 0.0825, 0.6415, 0.6421]]}, "structure_after_r2scan": {"lattice_angstrom": [[10.88, 0.0, 0.0], [0.0, 10.88, 0.0], [0.0, 0.0, 31.014]], "sites_fractional": [["Si", 0.991, 0.9883, 0.4315], ["Si", 0.2609, 0.2749, 0.4428], ["Si", 0.9795, 0.4819, 0.4394], ["Si", 0.2705, 0.7525, 0.4315], ["Si", 0.4742, 0.978, 0.4426], ["Si", 0.7792, 0.2633, 0.4404], ["Si", 0.4933, 0.467, 0.4427], ["Si", 0.7792, 0.7765, 0.4409], ["Si", 0.1246, 0.3783, 0.3961], ["Si", 0.3691, 0.1257, 0.3999], ["Si", 0.1269, 0.8678, 0.392], ["Si", 0.3897, 0.6128, 0.3949], ["Si", 0.6321, 0.3677, 0.397], ["Si", 0.8762, 0.1269, 0.3923], ["Si", 0.6272, 0.8794, 0.399], ["Si", 0.872, 0.6254, 0.3966], ["Si", 0.0035, 0.2526, 0.3504], ["Si", 0.2515, 0.0017, 0.3514], ["Si", 0.9975, 0.7449, 0.3502], ["Si", 0.2518, 0.4998, 0.3512], ["Si", 0.4989, 0.2463, 0.3531], ["Si", 0.7471, 0.0004, 0.351], ["Si", 0.506, 0.751, 0.3522], ["Si", 0.7482, 0.4997, 0.3517], ["Si", 0.125, 0.125, 0.3069], ["Si", 0.375, 0.375, 0.3069], ["Si", 0.125, 0.625, 0.3069], ["Si", 0.375, 0.875, 0.3069], ["Si", 0.625, 0.125, 0.3069], ["Si", 0.875, 0.375, 0.3069], ["Si", 0.625, 0.625, 0.3069], ["Si", 0.875, 0.875, 0.3069], ["Si", 0.0, 0.0, 0.2631], ["Si", 0.25, 0.25, 0.2631], ["Si", 0.0, 0.5, 0.2631], ["Si", 0.25, 0.75, 0.2631], ["Si", 0.5, 0.0, 0.2631], ["Si", 0.75, 0.25, 0.2631], ["Si", 0.5, 0.5, 0.2631], ["Si", 0.75, 0.75, 0.2631], ["Si", 0.125, 0.375, 0.2192], ["Si", 0.375, 0.125, 0.2192], ["Si", 0.125, 0.875, 0.2192], ["Si", 0.375, 0.625, 0.2192], ["Si", 0.625, 0.375, 0.2192], ["Si", 0.875, 0.125, 0.2192], ["Si", 0.625, 0.875, 0.2192], ["Si", 0.875, 0.625, 0.2192], ["Si", 0.0, 0.25, 0.1754], ["Si", 0.25, 0.0, 0.1754], ["Si", 0.0, 0.75, 0.1754], ["Si", 0.25, 0.5, 0.1754], ["Si", 0.5, 0.25, 0.1754], ["Si", 0.75, 0.0, 0.1754], ["Si", 0.5, 0.75, 0.1754], ["Si", 0.75, 0.5, 0.1754], ["Si", 0.125, 0.125, 0.1315], ["Si", 0.375, 0.375, 0.1315], ["Si", 0.125, 0.625, 0.1315], ["Si", 0.375, 0.875, 0.1315], ["Si", 0.625, 0.125, 0.1315], ["Si", 0.875, 0.375, 0.1315], ["Si", 0.625, 0.625, 0.1315], ["Si", 0.875, 0.875, 0.1315], ["Si", 0.0001, 0.9988, 0.0868], ["Si", 0.2513, 0.2503, 0.0872], ["Si", 0.999, 0.5013, 0.0872], ["Si", 0.2458, 0.7516, 0.0855], ["Si", 0.4971, 0.0038, 0.087], ["Si", 0.7489, 0.2505, 0.0863], ["Si", 0.496, 0.5039, 0.088], ["Si", 0.7485, 0.7518, 0.0883], ["Si", 0.1269, 0.3787, 0.044], ["Si", 0.3764, 0.1283, 0.0406], ["Si", 0.1141, 0.868, 0.0392], ["Si", 0.3721, 0.6275, 0.0417], ["Si", 0.6179, 0.3777, 0.0444], ["Si", 0.8782, 0.1266, 0.0425], ["Si", 0.6228, 0.8783, 0.0448], ["Si", 0.8717, 0.6261, 0.0441], ["Si", 0.0276, 0.2328, 0.0008], ["Si", 0.2295, 0.0137, 0.0007], ["Si", 0.9585, 0.7635, 0.9933], ["Si", 0.2611, 0.487, 0.9975], ["Si", 0.4754, 0.2858, 0.9972], ["Si", 0.7642, 0.9856, 0.0017], ["Si", 0.5204, 0.7357, 0.0002], ["Si", 0.7261, 0.5198, 0.0027], ["La", 0.0318, 0.3237, 0.5351], ["O", 0.7078, 0.0567, 0.9602], ["Hf", 0.3135, 0.8401, 0.8164], ["O", 0.7673, 0.9541, 0.7531], ["Hf", 0.1959, 0.5124, 0.6213], ["O", 0.3958, 0.8852, 0.5957], ["O", 0.5669, 0.27, 0.5751], ["Hf", 0.5071, 0.3509, 0.6468], ["O", 0.0328, 0.5849, 0.8355], ["O", 0.8761, 0.4085, 0.7971], ["O", 0.8861, 0.3664, 0.4553], ["O", 0.3026, 0.048, 0.6656], ["La", 0.1182, 0.1317, 0.903], ["La", 0.4717, 0.0506, 0.9186], ["La", 0.144, 0.6794, 0.7275], ["La", 0.137, 0.0449, 0.7512], ["Hf", 0.9125, 0.2071, 0.8202], ["O", 0.5365, 0.251, 0.9514], ["Hf", 0.4494, 0.7986, 0.7258], ["O", 0.1068, 0.249, 0.6944], ["O", 0.0404, 0.8804, 0.7034], ["O", 0.3565, 0.6907, 0.8542], ["O", 0.0783, 0.0738, 0.6245], ["O", 0.113, 0.3478, 0.6125], ["O", 0.3154, 0.1824, 0.8903], ["O", 0.5211, 0.6862, 0.5517], ["O", 0.92, 0.7244, 0.7688], ["O", 0.5113, 0.4162, 0.8246], ["O", 0.0539, 0.0805, 0.8263], ["O", 0.5481, 0.9589, 0.7034], ["O", 0.2014, 0.5453, 0.954], ["O", 0.5602, 0.4346, 0.7006], ["Hf", 0.8869, 0.0657, 0.6255], ["O", 0.8561, 0.1896, 0.6742], ["La", 0.657, 0.3746, 0.7645], ["O", 0.3221, 0.77, 0.6787], ["O", 0.9152, 0.1433, 0.5602], ["O", 0.9803, 0.7002, 0.9464], ["Hf", 0.8706, 0.8341, 0.7197], ["O", 0.4777, 0.7905, 0.9536], ["Hf", 0.1272, 0.647, 0.5308], ["O", 0.031, 0.5312, 0.4856], ["O", 0.9378, 0.0014, 0.9065], ["Hf", 0.4242, 0.1028, 0.7148], ["O", 0.742, 0.6598, 0.6108], ["O", 0.1413, 0.84, 0.5414], ["O", 0.8456, 0.6895, 0.682], ["O", 0.5707, 0.1776, 0.6693], ["O", 0.5867, 0.1716, 0.8675], ["O", 0.4952, 0.9972, 0.494], ["La", 0.3933, 0.2281, 0.8258], ["La", 0.3814, 0.356, 0.5391], ["O", 0.8121, 0.5321, 0.8761], ["La", 0.7054, 0.5781, 0.5394], ["O", 0.5178, 0.7828, 0.793], ["O", 0.2374, 0.6944, 0.4792], ["O", 0.8206, 0.3795, 0.5519], ["Hf", 0.7355, 0.2227, 0.5497], ["Hf", 0.9133, 0.7134, 0.6185], ["O", 0.8044, 0.7633, 0.8467], ["O", 0.6148, 0.4836, 0.6227], ["O", 0.3523, 0.9537, 0.7513], ["O", 0.1284, 0.1227, 0.9877], ["Hf", 0.9361, 0.3156, 0.72], ["Hf", 0.0782, 0.4288, 0.8068], ["O", 0.1863, 0.477, 0.5497], ["O", 0.8143, 0.0517, 0.8326], ["O", 0.0423, 0.2525, 0.7722], ["Hf", 0.6994, 0.5654, 0.673], ["O", 0.3511, 0.2799, 0.6798], ["La", 0.9793, 0.4772, 0.9169], ["O", 0.7473, 0.7306, 0.4889], ["Hf", 0.2304, 0.3608, 0.7261], ["Hf", 0.8424, 0.6039, 0.8157], ["O", 0.7186, 0.0747, 0.5926], ["Hf", 0.7763, 0.0751, 0.8975], ["La", 0.6467, 0.3787, 0.8953], ["O", 0.5763, 0.6002, 0.882], ["O", 0.0024, 0.2849, 0.9527], ["La", 0.9927, 0.8731, 0.8419], ["O", 0.8252, 0.2514, 0.8796], ["O", 0.3782, 0.3703, 0.4528], ["O", 0.146, 0.8588, 0.7868], ["O", 0.8063, 0.4405, 0.7051], ["O", 0.7982, 0.9607, 0.6714], ["O", 0.2465, 0.5044, 0.6846], ["O", 0.0631, 0.463, 0.7384], ["La", 0.3853, 0.8246, 0.5247], ["O", 0.8894, 0.8822, 0.4504], ["O", 0.8472, 0.866, 0.9839], ["La", 0.7186, 0.7306, 0.9128], ["O", 0.5433, 0.4853, 0.4917], ["O", 0.6715, 0.5775, 0.7909], ["O", 0.7781, 0.467, 0.9574], ["O", 0.6291, 0.6324, 0.9868], ["O", 0.7282, 0.2039, 0.4856], ["O", 0.9373, 0.8878, 0.605], ["La", 0.957, 0.9289, 0.5282], ["La", 0.1924, 0.8729, 0.6276], ["O", 0.3769, 0.4536, 0.6115], ["O", 0.0392, 0.0492, 0.4759], ["O", 0.3262, 0.6983, 0.7636], ["O", 0.2527, 0.6698, 0.5856], ["O", 0.3697, 0.8629, 0.4447], ["O", 0.3662, 0.3845, 0.985], ["O", 0.3311, 0.1938, 0.5892], ["O", 0.0542, 0.3194, 0.8581], ["O", 0.1942, 0.8638, 0.8713], ["O", 0.5728, 0.69, 0.6912], ["Hf", 0.505, 0.6068, 0.8253], ["O", 0.2999, 0.1913, 0.7548], ["La", 0.6199, 0.9665, 0.813], ["La", 0.5045, 0.0612, 0.6065], ["La", 0.4615, 0.6731, 0.6205], ["O", 0.2137, 0.2591, 0.4926], ["O", 0.5643, 0.1552, 0.7581], ["O", 0.8115, 0.2068, 0.7556], ["La", 0.2736, 0.7433, 0.9231], ["Hf", 0.7128, 0.0856, 0.711], ["O", 0.6516, 0.931, 0.8889], ["Hf", 0.2067, 0.1974, 0.6378], ["O", 0.274, 0.9654, 0.9534], ["O", 0.9567, 0.6637, 0.5574], ["O", 0.2556, 0.4123, 0.7892], ["O", 0.4101, 0.9859, 0.8397], ["O", 0.0735, 0.6485, 0.6429]]}, "definitions": "The barrier for holes is the channel's valence edge less the insulator's, and that for electrons is the insulator's conduction edge less the channel's. By our own rule, the glass's valence edge passes over one filled level for every 20 anions, which in oxides usually puts it 0.2 to 0.7 eV under the highest, and with nitrogen can put it further. Its conduction edge passes over up to as many empty levels that are spread over fewer than ten atoms.", "run_times": ["r²SCAN and HSE06 on the channel's crystal in our DFT code (8 atoms): 26 s on 16 vCPUs (Intel Xeon).", "melt, quench and vibrations of the glass with PET-MAD, 6 runs (99 atoms): 818 to 2,254 s each on 4 vCPUs (AMD EPYC, Intel Xeon).", "r²SCAN relaxation of the glass in our DFT code, 6 runs (99 atoms): 129 to 934 s each on 16 vCPUs (AMD EPYC, Intel Xeon).", "levels of the glass in our DFT code, once with HSE06 and twice with dielectric-dependent PBE0, 6 runs (99 atoms): 466 to 1,230 s each on 16 vCPUs (AMD EPYC, Intel Xeon).", "melt and quench of the insulator on the channel with PET-MAD, 10 runs (214 atoms): 467 to 1,202 s each on 16 vCPUs (AMD EPYC, Intel Xeon).", "r²SCAN relaxation of the stack in our DFT code, 10 runs (214 atoms): 199 to 460 s each on 16 vCPUs (AMD EPYC, Intel Xeon)."]}